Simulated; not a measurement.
{"formula": "La2S3", "space_group": "Pnma", "property": "sound speeds, the Debye temperature, and rough estimates of the thermal conductivity", "method": {"name": "Christoffel's equation for sound, starting from the crystal as relaxed in PBE", "program": "dft", "run_in": "PBE", "by_quantity": ["Debye temperature, longitudinal speed of sound, transverse speed of sound: PBE, from the elastic constants"], "in_general": "The elastic constants, from strained cells in the ground state's own method, give the speeds and the Debye temperature. Cahill's model gives the conductivity of a glass, and Slack's formula a rough one for the crystal, with no scattering calculated and the anharmonicity guessed from Poisson's ratio. In our test on 51 measured crystals, with r²SCAN's elastic constants, Slack's was typically off by a factor of 2.6, either way. The ground state's own program gives the stresses. Our own scripts fit the elastic constants to them, and apply the published formulas."}, "values": {"longitudinal_sound_speed_of_a_polycrystal_in_km/s": 4.77, "shear_sound_speed_of_a_polycrystal_in_km/s": 2.56, "Debye_mean_of_the_sound_speeds_in_km/s": 2.85, "highest_sound_speed_in_any_direction_in_km/s": 5.16, "lowest_sound_speed_in_any_direction_in_km/s": 2.23, "acoustic_impedance_of_a_polycrystal_in_MRayl": 23.5, "Debye_temperature_from_the_elastic_constants_in_K": 289, "least_lattice_thermal_conductivity_at_300_K_by_Cahill's_model_in_W/(m_K)": 0.6, "lattice_thermal_conductivity_at_300_K_by_Slack's_formula_in_W/(m_K)": 2.4}, "structure": {"cell": {"a": 7.624, "b": 4.163, "c": 15.892}, "sites": [["La", "4c", 0.1464, 0.25, 0.205], ["La", "4c", 0.264, 0.25, 0.9561], ["S", "4c", 0.0118, 0.25, 0.3906], ["S", "4c", 0.1455, 0.25, 0.7804], ["S", "4c", 0.3714, 0.25, 0.5674]], "relaxed_in": "PBE", "starting_structure": "a measured one from the Crystallography Open Database"}, "notes_on_the_results": {"notes": ["Sound, from the elastic constants by the DFT code's PBE: in a polycrystal 4.77 km/s lengthwise and 2.56 in shear, from a bulk modulus of 69.2 GPa, a shear modulus of 32.2 GPa and a density of 4.93 g/cm³. Its acoustic impedance is 23.5 MRayl.", "The three waves' speeds in km/s are 4.36, 2.73 and 2.60 along a; 5.16, 2.73 and 2.57 along b; 4.63, 2.60 and 2.57 along c. Over all directions they range from 2.23 to 5.16.", "Debye temperature: 289 K, from a mean speed of 2.85 km/s, which is over the single crystal's directions and weights the slowest waves most.", "Cahill's model gives 0.60 W/(m K) at 300 K for the conductivity that its lattice would have as a glass, which is roughly the least that it could have.", "Slack's formula gives 2.4 W/(m K) at 300 K, for 20 atoms in the primitive cell and a Grüneisen parameter of 1.76, which is only guessed from Poisson's ratio, 0.30. No scattering of phonons was calculated."]}, "run_times": {"this_calculation": ["PBE relaxation in a fixed cell for the elastic constants, 7 runs (20 atoms, 48 k-points): from 12 s (3 steps) to 21 s (4 steps) on 16 vCPUs, summing to 1.9 min."]}}